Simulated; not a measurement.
{"subject": "A step of wet etching: the W–O bond of WO₂(OH)–OWO₂OH, attacked in water by H₃O⁺ (hydrolysis), with 1 further water molecule", "context": "The cluster is a free molecule that stands for one site of WO₃, as on the metal in an oxidising bath, with no lattice to hold it. A metal starts with at most four neighbours here, fewer than it has in many solids, and so may react far more easily than its film. Its levels include its uptake of water, which is taken to be fast, so they aren't like for like with a nonmetal's. It can take up only the case's own few waters, which it shares with any second metal, so it may still have too few. The etchant is met in acid baths. Clusters and etchants are crossed systematically, so this needn't be a workable etch, and one step's rate isn't a film's etch rate.", "cluster_smiles": "[O]=[W](=[O])([OH])[O:2][W:1](=[O])(=[O])[OH]", "etchant_smiles": "[OH3+:3]", "numbered_atoms": "1 is the centre, 2 leaves it, and 3 or an atom like it attacks. Protons on N, O, S and halogens are free to move, so the names are of the starting forms.", "total_charge": 1, "method": {"search": "A learned potential (OrbMol-v2), with a correction for the solvent that we fitted to DFT, searched at random for the complexes, intermediates and saddles, with protons passing directly or by way of the other molecules. It kept only paths on which the named etchant breaks the named bond, though a water may bind the centre too, and which leave the cluster's other bonds whole. So an attack by another of the molecules, on another bond or on a capping group may be faster. It also left out structures with a further bridge to a metal, which can be much lower. Most of that search ran on a quicker network that we taught to copy the potential, which then refined the lowest. A second search tried more of the waters on each metal, and other ways of sharing them and their protons, at the minima and saddles of the likelier paths, and a third did so again at those that then seemed to decide the barrier. DFT converged those that seemed clearly lower, and ωB97M-V chose among them. B3LYP-D4 binds each of a metal's ligands about 10 kJ/mol more weakly than ωB97M-V. That, and its liking for H₃O⁺, were then allowed for in choosing those forms, the paths and the side wells. All structures are closed shells, so no path by way of radicals, or of the solid's own electrons and holes, was searched.", "structures_and_vibrations": "B3LYP-D4 in PySCF, in a C-PCM continuum of water with SMD's radii (but at least 2 Å for metals), then converged the lowest candidates, followed each saddle downhill to both its ends by relaxations in short steps, and gave the vibrations, by differences of its forces. Its basis is def2-SVP on H to F, and def2-TZVP on heavier atoms without the main groups' f functions, with diffuse functions on N, chalcogens and halogens. Every structure, vibration and energy here is from DFT or beyond. ", "energies": "Final energies are single points by PySCF, in the def2-TZVPD basis with density fitting, in SMD's continuum of water at 25 °C, with SMD18's radii for Br and I and at least 2 Å for each metal. Elements past Kr have def2's scalar-relativistic core potentials, and there is no other relativity, no spin–orbit coupling and no counterpoise correction. The second continuum is C-PCM, with 1.2 times the van der Waals radii (1.32 Å for H, and at least 2.4 Å for metals) and no surface tensions. The values in a vacuum are on the same structures. There most ions with two or more negative charges don't bind their last electrons, which only the basis holds in. CCSD(T) is a composite estimate of its basis limit in a vacuum, with ωB97M-V's solvation energy added: Hartree–Fock in quadruple zeta, MP2's correlation extrapolated from triple and quadruple zeta (both by PySCF), and Psi4's DLPNO-CCSD(T) less its local MP2 in triple zeta, with its normal cut-offs, but for a tight one on pairs and looser ones on triples. The bases are jun-cc-pV(n+d)Z for H, B to F and Al to Cl, cc-pwCVnZ for the d block, and aug-cc-pwCVnZ less its highest diffuse shell for the heavier p block, with core potentials from Cu on. The d block's outer cores and the heavier p block's d shells are correlated, and other cores are frozen. On 14 small reactions of ours, the local approximation was 0.014 eV (0.6% of their mean size) from canonical CCSD(T) on average, and at most 0.04 eV (3%), and bound every complex a little too weakly.", "charges_and_bond_orders": "Charges, Wiberg's bond orders (both in intrinsic atomic orbitals) and frontier levels are ωB97M-V's in SMD. Atoms are numbered by their lines in that point's own structure, and angles are in degrees.", "free_energies": "A free energy adds to each method's energy the zero-point and thermal terms of a rigid rotor and harmonic oscillator, with Grimme's free-rotor entropy for soft modes, at 1 mol/L. Each state is the lowest arrangement that was found for it, with no symmetry number or entropy of conformers, so values are for one bond. Changes of conformer and of hydrogen bonds, the moves of protons away from an intermediate's centre or within the reactants' and products' complexes, and a metal's uptake of water are all taken to be fast.", "barriers_and_rates": "The barrier is the largest rise in free energy along the path, from the separate reactants, their complex, or any intermediate that is reached before that rise's top. B3LYP-D4, with estimated thermal terms, judges which minima off the path are so reached. But where such a minimum seemed deep enough to raise the barrier, and its way in lay within about 30 kJ/mol of that top, ωB97M-V at 25 °C settles it for all methods. Every method's barrier is along the path that is lowest by ωB97M-V, which needn't be its own lowest. Rates are Eyring's, with no tunnelling or recrossing. The continuum is that of pure water at 25 °C at every temperature, which is a rough stand-in for a hot or concentrated bath, and its own entropy is counted in the energy. Bringing molecules together costs a gas's entropy here, so a barrier from the separate reactants probably grows too fast with temperature, by roughly 15 kJ/mol in 100 K, and these rates give no reliable activation energy."}, "known_errors": "These calculations missed their check against measurements, in every method. On 31 measured rates of molecules in water, ωB97M-V's barriers are 13 kJ/mol (17%) off on average, which is over a hundredfold in rate. It orders 49 of 53 clearly different pairs of molecules' rates rightly, but its differences are about as far off as the measured ones are large. Against 19 etch rates of Si, Ge and their compounds, each taken as one site's barrier, it's 27 kJ/mol (30%) off, and orders only 16 of 21 clear pairs rightly, so it doesn't predict selectivities. Its 22 activation energies are 30 kJ/mol (51%) too low on average. No molecule tested an oxidation, fluoride's attack on Si, or any bond of Si or Ge but Si–O, and nothing tested HfO₂, ZrO₂, a low-k film or any III–V compound but AlN. For metals, ωB97M-V's barriers are 15 kJ/mol (29%) too low on average for eight exchanges on dissolved Al and Ga. Against nine etch rates of metals' oxides they are 44 (54%) too low, and order only 8 of 14 clear pairs rightly. The continuum alone hydrates a small ion too weakly, so with few waters the separate reactants lie too high, by tens of kJ/mol where there are none, and the levels above them are too low. The barrier can still be much higher, with so little water to carry a proton or hydrate the group that leaves. Water's own path also runs in such a bath, so a barrier above water's doesn't mean that this etchant slows the step. In our own tests, three new searches in place of the one, with an earlier and less thorough way of following them up, moved 102 barriers by 4 kJ/mol (6%) on average, 13 of them by over 10, and by at most 26. Converging and vibrating the structures again in a triple-zeta basis on every atom moved 21 smaller cases' barriers by 1.2 kJ/mol (1.4%) on average, and by at most 4. The forces leave out the grid's response. Adding it, on a finer grid, moved 34 structures' free energies by 0.3 kJ/mol on average (0.4% of a typical barrier), and by at most 3.", "separate_reactants": {"about": "The zero of every level is the cluster alone at 1 mol/L, and the etchant together with its waters at 1 mol/L, each in the continuum. Its metal has taken up no more water there, so the other levels include any that it then binds.", "cluster": {"centre": "W6", "centre's_charge": 2.16, "centre's_neighbours": [{"atoms": "W6–O5", "group": "O(W), which leaves", "length_ang": 1.892, "bond_order": 0.8, "charge": -0.81, "hydrogen_bonds_accepted": 0}, {"atoms": "W6–O7", "group": "OH", "length_ang": 1.877, "bond_order": 0.91, "charge": -0.78, "hydrogen_bonds_accepted": 0, "angle_from_the_leaving_atom": 113}, {"atoms": "W6–O8", "group": "O", "length_ang": 1.726, "bond_order": 1.68, "charge": -0.71, "hydrogen_bonds_accepted": 0, "angle_from_the_leaving_atom": 110}, {"atoms": "W6–O9", "group": "O", "length_ang": 1.725, "bond_order": 1.69, "charge": -0.71, "hydrogen_bonds_accepted": 0, "angle_from_the_leaving_atom": 109}], "highest_filled_eV": -11.31, "lowest_empty_eV": 0.129, "imaginary_modes_counted_as_real_per_cm": ["20i"]}, "etchant_with_its_waters": {"molecules": "H₃O⁺ + H₂O", "highest_filled_eV": -13.067}}, "mechanism": "hydrolysis, in which the metal's uptake of water isn't counted as a step of its own", "lowest_path_found": [{"point": "the reactants' complex", "molecules": "W₂H₇O₉⁺", "free_energy_at_25_C_kJ_per_mol": {"ωB97M-V": 0.5, "PBE0-D3(BJ)": 13.0, "r²SCAN-D4": 4.1, "LC-ωPBE-D3(BJ)": 2.7, "ωB97M-V in C-PCM": -15.5}, "energy_without_thermal_terms_by_ωB97M-V_kJ_per_mol": -68.3, "centre": "W6", "centre's_charge": 2.17, "centre's_neighbours": [{"atoms": "W6–O5", "group": "O(W), which leaves", "length_ang": 1.884, "bond_order": 0.82, "charge": -0.76, "hydrogen_bonds_accepted": 0}, {"atoms": "W6–O7", "group": "OH", "length_ang": 1.875, "bond_order": 0.92, "charge": -0.77, "hydrogen_bonds_accepted": 0, "angle_from_the_leaving_atom": 113}, {"atoms": "W6–O8", "group": "O", "length_ang": 1.734, "bond_order": 1.62, "charge": -0.72, "hydrogen_bonds_accepted": 1, "angle_from_the_leaving_atom": 107}, {"atoms": "W6–O9", "group": "O", "length_ang": 1.723, "bond_order": 1.7, "charge": -0.7, "hydrogen_bonds_accepted": 0, "angle_from_the_leaving_atom": 109}]}, {"point": "saddle 1", "what": "Between the two ends of its descents, W6–O5 breaks.", "unstable_mode_per_cm": "42i", "that_mode_mostly_changes": ["O5–W6"], "free_energy_at_25_C_kJ_per_mol": {"ωB97M-V": 42.9, "PBE0-D3(BJ)": 53.9, "r²SCAN-D4": 46.3, "LC-ωPBE-D3(BJ)": 46.5, "ωB97M-V in C-PCM": 39.3}, "energy_without_thermal_terms_by_ωB97M-V_kJ_per_mol": -25.0, "note": "By ωB97M-V, with the thermal terms, it lies under a neighbouring minimum, and so is no barrier from that side.", "centre": "W6", "centre's_charge": 2.14, "centre's_neighbours": [{"atoms": "W6–O5", "group": "O(W), which leaves", "length_ang": 2.656, "bond_order": 0.1, "charge": -0.67, "hydrogen_bonds_accepted": 0}, {"atoms": "W6–O7", "group": "OH", "length_ang": 1.88, "bond_order": 0.9, "charge": -0.78, "hydrogen_bonds_accepted": 0, "angle_from_the_leaving_atom": 79}, {"atoms": "W6–O8", "group": "O", "length_ang": 1.752, "bond_order": 1.5, "charge": -0.74, "hydrogen_bonds_accepted": 1, "angle_from_the_leaving_atom": 79}, {"atoms": "W6–O9", "group": "OH", "length_ang": 1.893, "bond_order": 0.87, "charge": -0.79, "hydrogen_bonds_accepted": 0, "angle_from_the_leaving_atom": 72}, {"atoms": "W6–O11", "group": "O", "length_ang": 1.72, "bond_order": 1.74, "charge": -0.66, "hydrogen_bonds_accepted": 0, "angle_from_the_leaving_atom": 173}]}, {"point": "the products' complex", "molecules": "2 WH₂O₄ + H₃O⁺", "free_energy_at_25_C_kJ_per_mol": {"ωB97M-V": 43.3, "PBE0-D3(BJ)": 35.3, "r²SCAN-D4": 39.3, "LC-ωPBE-D3(BJ)": 41.9, "ωB97M-V in C-PCM": 55.4}, "energy_without_thermal_terms_by_ωB97M-V_kJ_per_mol": -15.8, "centre": "W6", "centre's_charge": 2.19, "centre's_neighbours": [{"atoms": "W6–O5", "group": "O(W), which leaves", "length_ang": 3.725, "bond_order": 0, "charge": -0.69, "hydrogen_bonds_accepted": 1}, {"atoms": "W6–O7", "group": "OH", "length_ang": 1.891, "bond_order": 0.85, "charge": -0.76, "hydrogen_bonds_accepted": 1}, {"atoms": "W6–O8", "group": "O", "length_ang": 1.717, "bond_order": 1.75, "charge": -0.67, "hydrogen_bonds_accepted": 0}, {"atoms": "W6–O9", "group": "O", "length_ang": 1.748, "bond_order": 1.51, "charge": -0.72, "hydrogen_bonds_accepted": 1}, {"atoms": "W6–O11", "group": "OH", "length_ang": 1.863, "bond_order": 0.96, "charge": -0.76, "hydrogen_bonds_accepted": 0}]}], "barrier": {"at_25_C_kJ_per_mol": {"ωB97M-V": 43.3, "PBE0-D3(BJ)": 53.9, "r²SCAN-D4": 46.3, "LC-ωPBE-D3(BJ)": 46.5, "ωB97M-V in C-PCM": 70.9}, "range_over_the_methods_kJ_per_mol": 27.6, "that_range_as_percent_of_ωB97M-V's_barrier": 64, "by_ωB97M-V_it_runs": "from the separate reactants to the products' complex", "its_parts_by_ωB97M-V_kJ_per_mol": {"energy_in_a_vacuum": -114.7, "the_continuum": 98.9, "zero_point_energy": 11.1, "thermal_enthalpy": -1.8, "minus_T_times_entropy": 49.9}, "the_same_rise_by_the_structures'_B3LYP-D4_kJ_per_mol": 34.1}, "rates": [{"celsius": 25, "barrier_by_ωB97M-V_kJ_per_mol": 43.3, "log10_of_the_rate_per_second_with_1_mol_per_L_of_etchant": {"ωB97M-V": 5.2, "PBE0-D3(BJ)": 3.3, "r²SCAN-D4": 4.7, "LC-ωPBE-D3(BJ)": 4.7, "ωB97M-V in C-PCM": 0.4}}, {"celsius": 80, "barrier_by_ωB97M-V_kJ_per_mol": 52.9, "log10_of_the_rate_per_second_with_1_mol_per_L_of_etchant": {"ωB97M-V": 5.0, "PBE0-D3(BJ)": 3.4, "r²SCAN-D4": 4.5, "LC-ωPBE-D3(BJ)": 4.5, "ωB97M-V in C-PCM": 2.3}}, {"celsius": 160, "barrier_by_ωB97M-V_kJ_per_mol": 67.3, "log10_of_the_rate_per_second_with_1_mol_per_L_of_etchant": {"ωB97M-V": 4.8, "PBE0-D3(BJ)": 3.5, "r²SCAN-D4": 4.4, "LC-ωPBE-D3(BJ)": 4.4, "ωB97M-V in C-PCM": 3.5}}], "net_reaction": {"about": "That bond's reaction with the neutral reagent, between separate molecules in the continuum with no explicit water, each at 1 mol/L but for water, which is pure. Against eight measured equilibria, ωB97M-V's net reactions are 28 kJ/mol (109%) too favourable for the four in which HF replaces a borate's OH, and 6 (47%) off on average for the rest.", "smiles": "O + [O]=[W](=[O])([OH])[O][W](=[O])(=[O])[OH] >> [O]=[W](=[O])([OH])[OH] + [O]=[W](=[O])([OH])[OH]", "free_energy_at_25_C_kJ_per_mol": {"ωB97M-V": 1.2, "PBE0-D3(BJ)": 3.6, "r²SCAN-D4": 1.2, "LC-ωPBE-D3(BJ)": 4.3, "CCSD(T)": 12.2, "ωB97M-V in C-PCM": -3.8}, "energy_without_thermal_terms_by_ωB97M-V_kJ_per_mol": 19.2}, "starts_in_the_search": 11554, "doubts": ["Some of these results are doubtful; see the notes after them."], "series": ["MO₂(OH)–OMO₂OH, in which what changes is the element M", "WO₂(OH)–OWO₂OH with each etchant"], "structures_ang": {"the separate cluster": ["O -0.228 2.588 -0.839", "W -0.956 1.049 -1.123", "O -0.570 0.574 -2.736", "O -2.811 1.260 -0.918", "O -0.239 -0.227 0.076", "W 1.154 -0.671 1.278", "O 2.332 -1.953 0.576", "O 2.083 0.738 1.639", "O 0.449 -1.233 2.748", "H -3.438 0.774 -1.482", "H 2.223 -2.899 0.780"], "the reactants' complex": ["O -0.560 0.360 2.010", "W -1.182 0.207 0.237", "O -2.737 -0.426 0.528", "O -1.419 0.795 -1.540", "O -0.237 -1.383 -0.183", "W 1.454 -2.201 -0.323", "O 1.727 -3.049 -1.973", "O 2.644 -0.949 -0.163", "O 1.660 -3.300 0.987", "O 0.854 1.312 -0.190", "O -1.697 2.280 0.621", "H -0.778 1.386 -1.971", "H 0.202 0.897 2.286", "H 1.635 -4.014 -2.072", "H 1.046 2.097 0.349", "H 1.646 0.737 -0.136", "H -2.309 2.722 0.005", "H -1.948 2.529 1.528"], "saddle 1": ["O -0.733 1.970 0.375", "W -0.386 0.836 -0.862", "O -1.811 1.130 -2.051", "O 1.628 0.456 -0.362", "O -0.740 -0.717 -0.179", "W -0.119 -1.512 2.278", "O -1.100 0.051 2.638", "O 1.473 -1.155 1.642", "O -0.969 -2.956 1.398", "O 0.792 1.537 -2.519", "O 0.132 -2.176 3.845", "H 2.257 1.194 -0.266", "H -2.014 0.514 -2.778", "H 0.370 1.777 -3.364", "H 1.712 1.267 -2.691", "H -1.099 0.812 2.021", "H -1.107 -2.862 0.438", "H 1.714 -0.167 0.437"], "the products' complex": ["O -2.376 0.062 -0.010", "W -1.460 -1.326 0.540", "O -0.385 -0.814 1.960", "O -2.655 -2.655 1.088", "O -0.462 -1.839 -0.774", "W 2.241 0.689 -0.356", "O 1.862 0.649 1.495", "O 3.824 1.270 -0.681", "O 1.086 1.759 -1.116", "O -1.433 1.927 -1.469", "O 2.119 -1.018 -1.092", "H -2.554 -3.589 0.828", "H 0.448 -0.277 1.882", "H -0.416 1.883 -1.330", "H -1.748 2.792 -1.146", "H 2.555 0.719 2.177", "H 1.212 -1.423 -1.111", "H -1.858 1.192 -0.886"]}, "notes_on_the_results": {"doubts": ["The highest point of the climb is the products' complex, and no saddle, so the barrier is only a rough one."]}, "run_times": ["search by a learned potential (OrbMol-v2) plus a model of solvation, 5 runs (7 to 18 atoms): 55 to 1,160 s each on 16 vCPUs (AMD EPYC, Intel Xeon).", "convergence of saddles, with the descents to their ends, by B3LYP-D4 in C-PCM water, in PySCF, 2 runs (18 atoms): 503 to 753 s each on 8 vCPUs (AMD EPYC).", "relaxation of the lowest candidates by B3LYP-D4 in C-PCM water, in PySCF, 5 runs (11 to 18 atoms): 74 to 686 s each on 8 vCPUs (AMD EPYC, Intel Xeon).", "vibrations by B3LYP-D4 in C-PCM water, in PySCF, 5 runs (11 to 18 atoms): 156 to 704 s each on 16 vCPUs (AMD EPYC, Intel Xeon).", "def2-TZVPD single points in PySCF, in four functionals in SMD water, and in ωB97M-V also in C-PCM and a vacuum, 9 runs (3 to 18 atoms): 18 to 1,154 s each on 4 vCPUs (AMD EPYC, Intel Xeon).", "search by a learned potential (OrbMol-v2) plus a model of solvation, 3 runs (3 to 7 atoms): 10 to 144 s each on 4 vCPUs (AMD EPYC).", "relaxation of the lowest candidates by B3LYP-D4 in C-PCM water, in PySCF, 3 runs (3 to 7 atoms): 15 to 78 s each on 4 vCPUs (AMD EPYC).", "vibrations by B3LYP-D4 in C-PCM water, in PySCF, 3 runs (3 to 7 atoms): 7 to 67 s each on 4 vCPUs (AMD EPYC)."]}